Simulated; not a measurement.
{"material": "amorphous Al₀.₇Mg₀.₃O₁.₃₅ on GaN", "family": "amorphous insulators on GaN and silicon carbide", "design": {"channel": "GaN", "host": "Al", "guest": "Mg", "share": 0.3, "nitrogen": 0}, "what": "one cell of amorphous Al₀.₇Mg₀.₃O₁.₃₅", "formula": "Al38Mg16O73", "method": "Quenched from the melt with the learned potential PET-MAD, which also gave the vibrations, and relaxed with its cell in r²SCAN (our DFT code). The gap with vibrations is from one snapshot, so its difference from the gap at rest is noisy. A gap is at Γ. It passes over one filled level for every 20 anions, and up to as many empty ones that are spread over fewer than ten atoms. Our DFT code is version 0.2.0, and VASP is version 6.6.1, in our patched build r10. PET-MAD gives forces in two ways, as the gradient of its energy and by a quicker direct prediction, which needn't agree with it. This cell was quenched with the gradient, and the glasses in the method's own check against measurements with the direct forces. The optical permittivity is from r²SCAN in VASP.", "check_against_measurements": {"summary": "Barriers for holes were compared with 18 photoemission values from three groups, mostly of simple oxides on GaN. A change of insulator within one group's values was 0.63 eV off, against 1.03 eV for predicting no change, but among the metal oxides alone it was hardly better than predicting no change. Barriers for electrons failed the same check (1.6 eV off, no better than no change), and oxynitrides, the interface's own dipole and the other properties are unchecked.", "properties": {"barrier for holes": {"bar": "missed, with an error in a change of 0.63 eV, where 0.5 was allowed and predicting no change gives 1.03", "least_change_taken_as_resolved": "0.65 eV"}}, "failed": {"barrier for electrons": "an error in a change of 1.63 eV, against a bar of 0.50 and 1.60 for predicting no change"}}, "known_limit": "Against 12 measured cases on GaN and SiC, ten of this method's conduction edges were within about 0.8 eV, as often high as low. MgO's was about 3 eV too low, and that of an oxide of Al and Ti 1.5 eV too high. So a change in the barrier for electrons between insulators was no better than predicting none.", "caveats": ["By our own rule, a cell is partly crystallised if its cations' strongest Bragg peak is over half a perfect crystal's. Glassy ones have 0.15 to 0.4 of it, and some lie between.", "The hybrid's gaps of these glasses can miss those of real films by about 2 eV either way. Silica's is 9.9 eV against a measured 8.9 (Afanas'ev and Stesmans, 2000), and MgO's barriers on GaN are 2.3 eV for holes and 0.1 for electrons, against a measured 1.2 and 2.8 (Supardan and colleagues, 2019)."], "quench_ps": 13.8, "partly_crystallised": false, "density_g_cm3": 2.953, "optical_permittivity_zz": 2.707, "gap_ev": {"r2scan": 4.076, "hse06": 5.13, "dielectric_dependent_pbe0": 7.049, "dielectric_dependent_pbe0_with_vibrations": 6.572}, "cations": {"Al": {"anions_around": 4.342, "median_bond_angstrom": 1.789}, "Mg": {"anions_around": 4.375, "median_bond_angstrom": 1.999}}, "largest_force_left_ev_angstrom": 0.017, "structure_from_learned_potential": {"lattice_angstrom": [[11.341, 0.0, 0.0], [0.0, 11.341, 0.0], [0.0, 0.0, 11.341]], "sites_fractional": [["Mg", 0.4179, 0.5527, 0.4684], ["O", 0.9748, 0.1618, 0.563], ["O", 0.3256, 0.9429, 0.4283], ["O", 0.381, 0.2071, 0.9971], ["O", 0.918, 0.7171, 0.1852], ["O", 0.8945, 0.389, 0.5083], ["O", 0.4298, 0.7595, 0.9085], ["Al", 0.5154, 0.6334, 0.8683], ["O", 0.2067, 0.7696, 0.9985], ["Mg", 0.4852, 0.101, 0.7183], ["O", 0.5251, 0.5221, 0.2319], ["O", 0.3873, 0.3839, 0.3842], ["O", 0.817, 0.253, 0.6836], ["O", 0.9041, 0.0375, 0.8382], ["Al", 0.7924, 0.8886, 0.5207], ["O", 0.7698, 0.8671, 0.8195], ["Al", 0.4824, 0.2601, 0.3484], ["Al", 0.5075, 0.4024, 0.1373], ["Mg", 0.0991, 0.6796, 0.8699], ["Mg", 0.71, 0.2368, 0.2847], ["O", 0.7676, 0.9044, 0.092], ["Al", 0.2953, 0.4241, 0.2563], ["Mg", 0.7524, 0.9913, 0.9427], ["Al", 0.0565, 0.1167, 0.4482], ["Al", 0.116, 0.9192, 0.2802], ["Mg", 0.301, 0.0553, 0.0303], ["Al", 0.6656, 0.637, 0.6182], ["Mg", 0.8575, 0.087, 0.6657], ["O", 0.8398, 0.2979, 0.1735], ["Al", 0.9245, 0.0877, 0.2066], ["Al", 0.9688, 0.3126, 0.623], ["Al", 0.6483, 0.84, 0.7348], ["Mg", 0.0408, 0.3176, 0.1823], ["O", 0.6556, 0.7157, 0.2435], ["Mg", 0.6471, 0.5507, 0.355], ["Mg", 0.2555, 0.3547, 0.5179], ["Al", 0.9089, 0.8487, 0.1018], ["O", 0.9383, 0.425, 0.7501], ["O", 0.1745, 0.993, 0.6078], ["O", 0.2798, 0.5312, 0.5655], ["Al", 0.3953, 0.9916, 0.2836], ["O", 0.8036, 0.8524, 0.3721], ["Al", 0.2732, 0.3277, 0.9984], ["O", 0.6077, 0.2177, 0.4342], ["Mg", 0.0674, 0.6132, 0.3123], ["O", 0.667, 0.1424, 0.0011], ["Al", 0.2998, 0.6962, 0.2763], ["O", 0.0334, 0.1635, 0.2956], ["O", 0.2459, 0.3905, 0.8551], ["O", 0.6902, 0.7949, 0.5895], ["Al", 0.8921, 0.5791, 0.7842], ["Al", 0.2247, 0.167, 0.3003], ["O", 0.5963, 0.6917, 0.7517], ["Al", 0.3533, 0.8042, 0.041], ["Al", 0.4064, 0.8685, 0.7952], ["O", 0.1821, 0.5951, 0.7467], ["O", 0.585, 0.6041, 0.0046], ["O", 0.4015, 0.7071, 0.1543], ["O", 0.3917, 0.9357, 0.1228], ["Al", 0.0713, 0.89, 0.5613], ["O", 0.7218, 0.0255, 0.547], ["O", 0.9944, 0.557, 0.9301], ["Al", 0.5394, 0.2273, 0.9609], ["Al", 0.7943, 0.2308, 0.038], ["O", 0.5312, 0.2396, 0.8075], ["O", 0.3758, 0.71, 0.4094], ["O", 0.3524, 0.4113, 0.1109], ["O", 0.2238, 0.0244, 0.2381], ["Al", 0.7031, 0.4802, 0.9847], ["Al", 0.7806, 0.3751, 0.7753], ["Mg", 0.2307, 0.2579, 0.7382], ["O", 0.0399, 0.5903, 0.4889], ["O", 0.0955, 0.9005, 0.7971], ["O", 0.1191, 0.311, 0.0255], ["O", 0.7551, 0.5324, 0.8474], ["Al", 0.9291, 0.8668, 0.7978], ["O", 0.1286, 0.0304, 0.0098], ["O", 0.1955, 0.3118, 0.2611], ["Al", 0.153, 0.6199, 0.5924], ["O", 0.0555, 0.9602, 0.4199], ["Al", 0.895, 0.5412, 0.5043], ["O", 0.3714, 0.3535, 0.6581], ["O", 0.4455, 0.5119, 0.798], ["Al", 0.5079, 0.375, 0.7323], ["O", 0.7856, 0.0871, 0.2678], ["O", 0.649, 0.4042, 0.6785], ["O", 0.211, 0.1683, 0.4593], ["Mg", 0.7258, 0.3311, 0.5285], ["O", 0.3144, 0.1145, 0.7006], ["Al", 0.551, 0.6524, 0.1509], ["O", 0.1154, 0.1539, 0.8152], ["O", 0.7739, 0.5164, 0.1184], ["Al", 0.1955, 0.0237, 0.7615], ["O", 0.5772, 0.3772, 0.0023], ["O", 0.3777, 0.8227, 0.6546], ["Al", 0.0183, 0.1061, 0.9271], ["O", 0.9848, 0.4799, 0.2247], ["O", 0.8252, 0.5942, 0.3716], ["O", 0.2338, 0.5575, 0.2859], ["O", 0.1692, 0.7689, 0.5476], ["O", 0.8145, 0.59, 0.6281], ["O", 0.4661, 0.0789, 0.5505], ["O", 0.3827, 0.1512, 0.3046], ["O", 0.9625, 0.7144, 0.7627], ["O", 0.1251, 0.3409, 0.6294], ["Al", 0.3078, 0.0607, 0.5438], ["Al", 0.3218, 0.8113, 0.5143], ["O", 0.9905, 0.946, 0.1917], ["Al", 0.5922, 0.0622, 0.4658], ["Al", 0.1254, 0.8903, 0.9513], ["O", 0.3026, 0.9577, 0.8726], ["Al", 0.8321, 0.441, 0.2457], ["O", 0.554, 0.2793, 0.2131], ["O", 0.7251, 0.3969, 0.35], ["O", 0.7903, 0.339, 0.9309], ["Mg", 0.9341, 0.5773, 0.0839], ["O", 0.1653, 0.7738, 0.2748], ["O", 0.5427, 0.9463, 0.78], ["Mg", 0.696, 0.9418, 0.2476], ["O", 0.9778, 0.832, 0.9658], ["Mg", 0.0653, 0.4077, 0.8811], ["Al", 0.2983, 0.4875, 0.7311], ["O", 0.5809, 0.5724, 0.5084], ["O", 0.5507, 0.9863, 0.3319], ["Al", 0.8028, 0.7235, 0.2905], ["O", 0.9229, 0.9041, 0.6159], ["O", 0.9192, 0.1352, 0.049]]}, "structure_after_r2scan": {"lattice_angstrom": [[11.089, 0.063, -0.344], [0.063, 11.829, -0.404], [-0.344, -0.404, 11.095]], "sites_fractional": [["Mg", 0.412, 0.5439, 0.4573], ["O", 0.9847, 0.1589, 0.5812], ["O", 0.3427, 0.9346, 0.4406], ["O", 0.3865, 0.2036, 0.9823], ["O", 0.8964, 0.7202, 0.1678], ["O", 0.8998, 0.3957, 0.4976], ["O", 0.4308, 0.7638, 0.9078], ["Al", 0.5194, 0.6408, 0.859], ["O", 0.1978, 0.7926, 0.9956], ["Mg", 0.5025, 0.1018, 0.7306], ["O", 0.5062, 0.5244, 0.2305], ["O", 0.3814, 0.3721, 0.3794], ["O", 0.8113, 0.2685, 0.6579], ["O", 0.8954, 0.1456, 0.8726], ["Al", 0.7938, 0.8863, 0.5204], ["O", 0.7853, 0.9058, 0.7992], ["Al", 0.4748, 0.2497, 0.3376], ["Al", 0.4916, 0.399, 0.1424], ["Mg", 0.1106, 0.6756, 0.8856], ["Mg", 0.7079, 0.239, 0.2608], ["O", 0.744, 0.9026, 0.0819], ["Al", 0.272, 0.404, 0.257], ["Mg", 0.7074, 0.988, 0.9415], ["Al", 0.0753, 0.0873, 0.4825], ["Al", 0.1082, 0.8986, 0.2831], ["Mg", 0.3249, 0.0558, 0.0266], ["Al", 0.6675, 0.646, 0.6157], ["Mg", 0.8567, 0.115, 0.6859], ["O", 0.8272, 0.3042, 0.1547], ["Al", 0.9321, 0.0809, 0.2195], ["Al", 0.9674, 0.314, 0.6127], ["Al", 0.6513, 0.849, 0.7284], ["Mg", 0.02, 0.3094, 0.1676], ["O", 0.641, 0.7055, 0.249], ["Mg", 0.6446, 0.5569, 0.3498], ["Mg", 0.2516, 0.3462, 0.5113], ["Al", 0.889, 0.8469, 0.0918], ["O", 0.9362, 0.4264, 0.7496], ["O", 0.1698, 0.9967, 0.6063], ["O", 0.282, 0.5227, 0.5642], ["Al", 0.3916, 0.9862, 0.2881], ["O", 0.7985, 0.8536, 0.3657], ["Al", 0.2694, 0.3112, 0.9855], ["O", 0.6109, 0.2187, 0.4242], ["Mg", 0.0653, 0.6021, 0.32], ["O", 0.6695, 0.1475, 0.9952], ["Al", 0.2914, 0.6802, 0.2704], ["O", 0.0423, 0.134, 0.3296], ["O", 0.2498, 0.389, 0.8552], ["O", 0.6908, 0.7949, 0.5833], ["Al", 0.8938, 0.5756, 0.7905], ["Al", 0.2057, 0.148, 0.3071], ["O", 0.6114, 0.7055, 0.7581], ["Al", 0.3511, 0.8077, 0.0417], ["Al", 0.4191, 0.874, 0.8051], ["O", 0.1916, 0.5939, 0.7544], ["O", 0.5768, 0.603, 0.0004], ["O", 0.3843, 0.7036, 0.1473], ["O", 0.3983, 0.9344, 0.1246], ["Al", 0.0801, 0.8759, 0.5651], ["O", 0.7341, 0.0241, 0.5553], ["O", 0.0074, 0.5584, 0.9378], ["Al", 0.545, 0.2385, 0.9603], ["Al", 0.8153, 0.2204, 0.0011], ["O", 0.5411, 0.2495, 0.8036], ["O", 0.3746, 0.7, 0.4085], ["O", 0.3314, 0.393, 0.1141], ["O", 0.22, 0.9972, 0.258], ["Al", 0.6905, 0.4768, 0.9822], ["Al", 0.7777, 0.3797, 0.7684], ["Mg", 0.2381, 0.2503, 0.727], ["O", 0.0428, 0.5958, 0.4965], ["O", 0.0823, 0.9229, 0.7988], ["O", 0.1079, 0.299, 0.0073], ["O", 0.7588, 0.5357, 0.8568], ["Al", 0.9346, 0.8501, 0.784], ["O", 0.1462, 0.0469, 0.0167], ["O", 0.175, 0.292, 0.2661], ["Al", 0.1667, 0.6227, 0.599], ["O", 0.0518, 0.9363, 0.4253], ["Al", 0.8973, 0.5429, 0.5041], ["O", 0.367, 0.3451, 0.6564], ["O", 0.4502, 0.5162, 0.7878], ["Al", 0.5096, 0.3749, 0.728], ["O", 0.7868, 0.0922, 0.2659], ["O", 0.6437, 0.4091, 0.6707], ["O", 0.2268, 0.1571, 0.4743], ["Mg", 0.7208, 0.3444, 0.5139], ["O", 0.3285, 0.1044, 0.7083], ["Al", 0.5348, 0.643, 0.1479], ["O", 0.1383, 0.1587, 0.8224], ["O", 0.7633, 0.5199, 0.1211], ["Al", 0.2011, 0.0285, 0.7675], ["O", 0.5619, 0.3851, 0.0069], ["O", 0.4168, 0.8305, 0.655], ["Al", 0.0468, 0.1522, 0.9503], ["O", 0.9814, 0.4756, 0.2198], ["O", 0.8278, 0.6019, 0.3705], ["O", 0.2316, 0.544, 0.2862], ["O", 0.1908, 0.7669, 0.5654], ["O", 0.8144, 0.5881, 0.6305], ["O", 0.4854, 0.0877, 0.5583], ["O", 0.3711, 0.1417, 0.294], ["O", 0.9676, 0.7044, 0.7739], ["O", 0.1265, 0.3443, 0.6296], ["Al", 0.3271, 0.0562, 0.5501], ["Al", 0.3404, 0.8079, 0.5158], ["O", 0.9829, 0.9381, 0.1876], ["Al", 0.6063, 0.0742, 0.4674], ["Al", 0.1093, 0.9111, 0.9593], ["O", 0.31, 0.9593, 0.8702], ["Al", 0.8246, 0.4388, 0.2367], ["O", 0.5385, 0.274, 0.202], ["O", 0.7169, 0.403, 0.3388], ["O", 0.771, 0.3432, 0.9216], ["Mg", 0.9222, 0.5727, 0.0816], ["O", 0.1526, 0.7544, 0.2742], ["O", 0.5591, 0.953, 0.8099], ["Mg", 0.6968, 0.9507, 0.2472], ["O", 0.9627, 0.8522, 0.9585], ["Mg", 0.0707, 0.413, 0.8723], ["Al", 0.2961, 0.4777, 0.7294], ["O", 0.5786, 0.5739, 0.505], ["O", 0.5533, 0.9917, 0.3343], ["Al", 0.7942, 0.7217, 0.2849], ["O", 0.9315, 0.8724, 0.6136], ["O", 0.9542, 0.1536, 0.0873]]}, "run_times": ["r²SCAN and HSE06 on the channel's crystal in our DFT code (4 atoms): 11 s on 16 vCPUs (Intel Xeon).", "melt and quench of the insulator on the channel with PET-MAD, 10 runs (311 atoms): 880 to 2,045 s each on 16 vCPUs (AMD EPYC, Intel Xeon).", "r²SCAN relaxation of the stack in our DFT code, 10 runs (401 atoms): 300 to 602 s each on 16 vCPUs (AMD EPYC, Intel Xeon).", "melt, quench and vibrations of the glass with PET-MAD, on its energy's gradient, 6 runs (127 atoms): 3,859 to 5,765 s each on 4 vCPUs (AMD EPYC).", "r²SCAN relaxation of the glass in our DFT code, 6 runs (127 atoms): 131 to 364 s each on 16 vCPUs (AMD EPYC, Intel Xeon).", "levels of the glass in our DFT code, once with HSE06 and twice with dielectric-dependent PBE0, 6 runs (127 atoms): 166 to 451 s each on 16 vCPUs (AMD EPYC, Intel Xeon)."]}